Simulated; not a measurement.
{"formula": "Mo3Ge", "space_group": "Pm-3n", "property": "dilute substitutional solute", "of": {"solute": "P"}, "method": {"name": "r²SCAN supercell, relaxed in a fixed cell and corrected for its strain", "program": "dft", "known_error": "In pure non-magnetic metals, plain r²SCAN missed 22 measured heats of solution by 0.13 eV on average and up to 0.5, 32 changes of volume by 0.6 Å³ and up to 3.8, with transition metals' the worst, and 18 bindings with a vacancy by 0.07 eV and up to 0.2, and all three heats at saturation were 0.3 to 0.7 eV too high; no compound was checked."}, "notes": ["One atom of P took the place of one of Ge or Mo in a supercell of 64 atoms that repeats every 9.9 Å, and the atoms were relaxed in the fixed cell. Each of two unlike sites was calculated."], "structure": {"cell": {"a": 4.934}, "sites": [["Mo", "6c", 0.25, 0, 0.5], ["Ge", "2a", 0, 0, 0]], "relaxed_in": "r²SCAN", "starting_structure": "a calculated one from the Materials Project"}, "values": {"replaces": "Ge", "heat_of_solution_from_its_element_eV": -0.68, "chemical_potential_of_the_replaced_atom_for_that_heat_from_its_element_eV": -0.62, "heat_of_solution_at_saturation_eV": 0.74, "change_of_volume_Å3_per_solute_atom": -3.0, "strongest_binding_with_a_neighbouring_vacancy_that_is_not_rare_at_that_chemical_potential_eV": 0.2, "that_vacancy_is_of": "Mo"}, "ground_state": {"method": "r²SCAN", "program": "dft", "energy_above_hull_meV_per_atom": 0, "magnetic_order": "none"}, "notes_on_the_results": {"notes": ["Its heat of solution on Ge is −0.68 eV, counted from black P (space group Cmce; measured enthalpies usually start from red P or else from white P, which lies higher), so dissolving it gives off heat. That is for the growth of the host that favours the solute most, with a chemical potential, counted from the element at 0 K, of −0.62 eV for Ge, in equilibrium with elemental Mo. The heat would be 1.10 eV on Mo, in the growth that favours each. So those differences needn't be site preferences. The P prefers the site of Ge to that of Mo by 1.95 eV where the host is grown poorest in Ge, and the site of Ge to that of Mo by 1.30 eV where it is poorest in Mo. At saturation the heat on Ge is 0.74 eV, with chemical potentials, counted from the elements at 0 K, of −1.42 eV for P and −0.62 eV for Ge, in equilibrium with elemental Mo and solid MoP from the Materials Project. The higher the heat at saturation, the less dissolves.", "With the P on Ge, relaxing moves the nearest atoms: 12 Mo by 0.03 Å inwards. The P stays on the site, and as nearest neighbours has 12 Mo at 2.73 Å. By the cell's stress and the host's bulk modulus, each atom of P would shrink the crystal by 3.0 Å³, or 20% of a mean atom's volume. This state has no moments, and no run started with one on the solute.", "On Mo the P would change the volume by +0.3 Å³, ends 0.58 Å off the site, and has 6 Mo at 2.39 to 2.83 Å and 3 Ge at 2.47 to 2.83 Å.", "Its binding energy with a vacancy of Mo at 2.76 Å is 0.20 eV, so they attract. There the P, which is on Ge, moves 0.13 Å towards the empty site. With other neighbours it is 0.08 eV for Ge at 4.27 Å. Each is counted from the solute and the vacancy in cells of their own, with every cell corrected for its strain. A lone vacancy takes 1.90 eV on Mo and 2.34 eV on Ge, in the growth for which the heat of solution is given. A kind that takes over 0.3 eV more than the cheapest is rare, and its binding doesn't count.", "No site between the atoms was calculated. Each cell was relaxed again after the P, or a lone vacancy's neighbour, had been pushed 0.3 Å off its place, so that no symmetry could hold it. That lowered the cell's energy by 0.34 eV for the lone P on Mo, and the results above are for that form. A lower form may still have been missed. Zero-point motion and the entropy of vibrations are left out."]}, "run_times": {"this_property": ["Choice of a supercell: 2 s on 16 vCPUs (AMD EPYC).", "r²SCAN single point, 3 runs (8 atoms, 2,048 k-points): 11 to 15 s each on 4 vCPUs, summing to 41 s.", "r²SCAN single point, 14 runs: from 22 s (64 atoms, 3×3×3 k-mesh, spin-polarised) to 8.0 min (64 atoms, 256 k-points) on 16 vCPUs (AMD EPYC), summing to 32 min.", "r²SCAN relaxation in a fixed cell, 19 runs (3×3×3 k-mesh): from 14 s (63 atoms, 5 steps) to 2.5 min (64 atoms, 7 steps) on 16 vCPUs (AMD EPYC), summing to 21 min.", "Together these used 14 vCPU-hours.", "Its runs, timed or not, include those on the perfect crystal, but not any shared ones behind its elements' energies and its competing phases."]}}